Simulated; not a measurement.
{"title": "HF adding across the Si–N back bond of (*NH)₂(*O)SiF, on α-cristobalite SiO₂(101) with 4.9 single silanols per nm²", "sort": "addition across a back bond", "process": "chemical etching, by neutral molecules or atoms in a vacuum, with no ions, light or solvent", "equation": "(*NH)₂(*O)SiF + HF(g) → (*NH)(*O)SiF₂···*NH₂", "notation": "A star marks an atom that is bound to the rest of the solid, a dot a dangling bond, and (g) one molecule or atom in the gas.", "surface": "α-cristobalite SiO₂(101) with 4.9 single silanols per nm². NH took the place of two of the O atoms that bind the reacting atom to the solid. On the reacting Si atom, F took the place of OH.", "molecules": ["HF, hydrogen fluoride"], "series": [{"series": "A molecule breaks one of a surface atom's bonds (the proton's relay: none; the surface: α-cristobalite SiO₂(101) with 4.9 single silanols per nm²; the site: 1; the bond: to *NH (a back bond); the atom's end groups: F; the atom's bonds to the solid: 3; the atom's replaced neighbours: 2 NH)", "what_changes": "the etchant", "here": "HF"}, {"series": "A molecule breaks one of a surface atom's bonds (the etchant: HF; the surface: α-cristobalite SiO₂(101) with 4.9 single silanols per nm²; the site: 1; the bond: to *NH (a back bond); the atom's end groups: F; the atom's bonds to the solid: 3; the atom's replaced neighbours: 2 NH)", "what_changes": "the proton's relay", "here": "none"}, {"series": "A molecule breaks one of a surface atom's bonds (the etchant: HF; the proton's relay: none; the surface: α-cristobalite SiO₂(101) with 4.9 single silanols per nm²; the site: 1; the atom's end groups: F; the atom's bonds to the solid: 3; the atom's replaced neighbours: 2 NH; the kind of bond: one to the solid)", "what_changes": "the bond", "here": "to *NH (a back bond)"}, {"series": "A molecule breaks one of a surface atom's bonds (the etchant: HF; the proton's relay: none; the surface: α-cristobalite SiO₂(101) with 4.9 single silanols per nm²; the site: 1; the atom's end groups: F; the atom's bonds to the solid: 3; the kind of bond: one to the solid)", "what_changes": "the atom's replaced neighbours, and where an atom has unlike bonds the one that breaks", "here": "2 NH, bond to *NH (a back bond)"}], "method": {"slab": "The slab was cut from the bulk crystal, with two sheets of tetrahedra. Its lowest layers are held at the bulk's places, and their cut bonds are capped with H. Its top was annealed with the learned potential PET-MAD-S 1.6, and r²SCAN+rVV10 then chose among several forms. For this record DFT relaxed all but the 40 held atoms of the slab's 113 (Si₃₂N₂H₁₇O₆₁F), in a periodic cell of 12.86 by 12.86 Å at 99° (1.63 nm²) that is 22.5 Å high.", "dft": "Plane-wave PAW DFT, with a cutoff of 570 eV (around which the plane waves fade out), the Γ point alone, Gaussian smearing of 0.01 eV and a dipole correction. Each gas is one molecule in a box, at the same cutoff. Structures were converged on r²SCAN+rVV10's own forces, to 0.03 eV/Å unless a doubt says otherwise, by our optimiser, in which a learned potential only chooses the next point. Each energy is then a single point with a search for lower electronic states, magnetic ones included. The values in HSE06-D3(BJ), rev-vdW-DF2, RPBE and ωB97M-V are such single points on r²SCAN+rVV10's structures, and not those methods' own minima or saddles. RPBE has no dispersion term, so can put a state that dispersion binds, as it does a large adsorbed molecule, far too high.", "search": "Paths were searched with the potential PET-MAD (PET-MAD-S 1.6, learned from r²SCAN without spin), with D3(BJ) added. From 2 choices of reacting atoms it relaxed 159 poses with the bonds half made, tried to climb from 9 of them to saddles, and drove the bonds from 16 other starts, and found 19 paths, repeats included. 5 of the lowest paths were then tried in DFT. The record gives one that runs downhill from the gas if there is one, and otherwise the lowest, preferring those without side reactions. Each saddle has a negative curvature in DFT, and was followed down on both sides. A lower path, or another reaction altogether, may exist. Any barrier between the gas and the path's start wasn't searched for in DFT. Beside those counts, a second search from 23 new starts, with another learned potential, offered DFT two further paths. The lowest product was also sought by a second search, from new starts. DFT also relaxed an adsorbed form that an earlier search had met on this surface, for this step or another. That gave the adsorbed complex.", "clusters": "A value “on a cluster” is the slab's in ωB97M-V, plus the named method's less ωB97M-V's on H8F2N2OSi2, which is cut from each structure around the reacting atoms, with H on its 5 cut bonds. A gas is its own cluster. Those runs are the DFT code's, all-electron and scalar-relativistic, with the functionals in x2c-TZVPPall with added diffuse functions, and with no counterpoise correction. CCSD(T) is on restricted Hartree–Fock orbitals, with a frozen core and frozen natural orbitals, in x2c-TZVPPall, and MP2 adds the step to x2c-QZVPPall with diffuse functions, without extrapolating. Whatever the cluster leaves out, such as most of a molecule's binding by dispersion, stays the hybrid's. As a test of the cut, the change from r²SCAN+rVV10 to ωB97M-V in the barrier differs by 0.05 eV between cluster and slab, or 5% of that value. The lowest product has a cluster of its own, around its reacting atoms and any other changed bonds, which is cut from the surface before the step too. No test of that cut is given.", "zero_point_terms": "They are harmonic, from the vibrations of 10 atoms at and around the reacting bonds, with all the others held.", "warnings": "The optimiser's points go through the program's interface for dynamics, which can warn of a trajectory's energy whenever the search jumps to an unrelated structure. A real change of electronic state at a given structure shows against its single point, and is then listed as a doubt."}, "known_errors": ["Where 17 saddles from the same search were set against experiments, mostly for small molecules on silicon and metals, r²SCAN+rVV10's energy from the gas was off by 0.38 eV on average (70% of their mean size), and too low in 16. Against seven measured activation energies of eliminations from silanes, halodisilanes and germanes in the gas, r²SCAN+rVV10 with zero-point terms was off by 0.18 eV on average (8%), and missed our mark on the changes between like reactions (0.28 eV off, or about 100% of their mean size). On those molecules ωB97M-V (7%) and CCSD(T) (5%) met our marks. The highest step of one atom's removal didn't predict the measured activation energies of eight whole etches of Si and SiO₂, and missed our mark. Three of those, all by halogens or their atoms, had a stage for which no path to a stable product was found, and the other five were off by 0.8 eV on average (about 80%).", "In a random 44 steps with a whole barrier, a harder search from another seed moved that by a mean 0.04 eV (3%), and lowered no highest saddle by over 0.05 eV, but in two it found only a barrier 0.3 or 0.5 eV (5 or 48%) higher. Of eight with a partial or stray path, it lowered one by 1.05 eV (75% of those barriers' mean). Of 11 with no barrier, it gave a saddle in one. ", "Energies are electronic ones, extrapolated to no smearing, with no zero-point, thermal or entropy terms and no spin–orbit coupling. They hold for this slab and coverage, and the slab's size wasn't varied for this case."], "doubts": ["Some of these results are doubtful; see the notes after them."], "reacting_bonds": {"mechanism_searched": "The reacting Si atom gains F, and its N gains H. The learned potential found no product in which those two stay apart, so they may keep a dative bond (···).", "site_and_mechanism": "directly", "bonds_to_form": ["Si81–F114", "N85–H115"], "bonds_to_break": ["F114–H115"], "bonds_free_to_break_or_stay": ["Si81–N85"]}, "outcome": "One saddle was found on the path.", "values": [{"quantity": "barrier", "definition": "The energy of the saddle less that of the adsorbed complex. The path itself starts 0.27 eV above the latter, and no barrier between those two was calculated.", "eV": {"r²SCAN+rVV10": 0.98, "CCSD(T) on a cluster": 1.18, "HSE06-D3(BJ)": 1.06, "rev-vdW-DF2": 0.94, "RPBE": 0.99, "ωB97M-V": 1.08}, "agreement": "The slab's 4 methods with dispersion span 0.14 eV, or 14% of r²SCAN+rVV10's value.", "zero_point_term_to_add_eV": {"r²SCAN+rVV10": -0.05}}, {"quantity": "saddle's energy from the gas", "definition": "The energy of the saddle less that of the reactants apart. It's negative where the saddle lies below the gas's level.", "eV": {"r²SCAN+rVV10": 0.31, "CCSD(T) on a cluster": 0.58, "HSE06-D3(BJ)": 0.43, "rev-vdW-DF2": 0.32, "RPBE": 0.62, "ωB97M-V": 0.47}, "agreement": "The slab's 4 methods with dispersion agree on the sign, and span 0.16 eV, or 52% of r²SCAN+rVV10's value. RPBE, without dispersion, has the same sign as r²SCAN+rVV10.", "zero_point_term_to_add_eV": {"r²SCAN+rVV10": 0.03}}, {"quantity": "reverse barrier", "definition": "The energy of the saddle less that of the path's end.", "eV": {"r²SCAN+rVV10": 0.73, "CCSD(T) on a cluster": 0.83, "HSE06-D3(BJ)": 0.72, "rev-vdW-DF2": 0.66, "RPBE": 0.61, "ωB97M-V": 0.78}, "agreement": "The slab's 4 methods with dispersion span 0.12 eV, or 16% of r²SCAN+rVV10's value.", "zero_point_term_to_add_eV": {"r²SCAN+rVV10": -0.14}}, {"quantity": "adsorption energy", "definition": "The energy of the adsorbed complex less that of the reactants apart. It's negative where the gas binds, before it reacts. Only places near the reacting sites were searched.", "eV": {"r²SCAN+rVV10": -0.68, "CCSD(T) on a cluster": -0.61, "HSE06-D3(BJ)": -0.62, "rev-vdW-DF2": -0.62, "RPBE": -0.37, "ωB97M-V": -0.61}, "agreement": "The slab's 4 methods with dispersion agree on the sign, and span 0.07 eV, or 10% of r²SCAN+rVV10's value. RPBE, without dispersion, has the same sign as r²SCAN+rVV10.", "zero_point_term_to_add_eV": {"r²SCAN+rVV10": 0.08}}, {"quantity": "reaction energy", "definition": "The energy of the path's end less that of the reactants apart. It's negative where the step releases energy. The product is the minimum in which this path ends, and may not be the lowest.", "eV": {"r²SCAN+rVV10": -0.42, "CCSD(T) on a cluster": -0.25, "HSE06-D3(BJ)": -0.29, "rev-vdW-DF2": -0.34, "RPBE": 0.01, "ωB97M-V": -0.31}, "agreement": "The slab's 4 methods with dispersion agree on the sign, and span 0.13 eV, or 31% of r²SCAN+rVV10's value.", "zero_point_term_to_add_eV": {"r²SCAN+rVV10": 0.17}}, {"quantity": "reaction energy to the lowest product found", "definition": "The same equation's energy, to the lowest product of a separate search over sites and conformers, which a learned potential proposed and DFT relaxed. No path to that product was calculated. This case's series take this value. Its route or site: directly. In it Si81 is bonded to F114, O57, F113, N78 and N85; N85 is bonded to H115, H111, Si61 and Si81; F114 is bonded to Si81; H115 is bonded to N85.", "eV": {"r²SCAN+rVV10": -0.62, "CCSD(T) on a cluster": -0.45, "HSE06-D3(BJ)": -0.44, "rev-vdW-DF2": -0.41, "RPBE": 0.02, "ωB97M-V": -0.5}, "agreement": "The slab's 4 methods with dispersion agree on the sign, and span 0.21 eV, or 34% of r²SCAN+rVV10's value."}], "rate_constants": {"about": "log₁₀ of rates in s⁻¹ over one saddle at one site, by harmonic transition-state theory. Each takes its method's energies, and r²SCAN+rVV10's quantum vibrations of the atoms that the zero-point terms cover, with those under 50 cm⁻¹ raised to that. The spread is that of the methods with dispersion. It isn't the whole error, since tunnelling, other paths, anharmonic motion and the other atoms' entropy are left out. None is given where a barrier is too low for the theory, or from a molecule that the method binds by under 3kT. They haven't been checked against measurements, and aren't rates of growth or etching.", "tables": [{"of": "From the gas over the saddle. It's for a free site and an ideal gas at 1 Torr, and holds while adsorbed molecules mostly desorb again. None is given where they would mostly fill the site.", "rates": [{"celsius": 25, "log10_per_second": {"r²SCAN+rVV10": null, "CCSD(T) on a cluster": -7.4, "HSE06-D3(BJ)": -5.0, "rev-vdW-DF2": -3.0, "RPBE": -8.2, "ωB97M-V": -5.6}}, {"celsius": 250, "log10_per_second": {"r²SCAN+rVV10": -0.7, "CCSD(T) on a cluster": -3.3, "HSE06-D3(BJ)": -1.9, "rev-vdW-DF2": -0.8, "RPBE": -3.7, "ωB97M-V": -2.3}, "spread_in_decades": 2.6}, {"celsius": 600, "log10_per_second": {"r²SCAN+rVV10": 0.5, "CCSD(T) on a cluster": -1.1, "HSE06-D3(BJ)": -0.2, "rev-vdW-DF2": 0.4, "RPBE": -1.3, "ωB97M-V": -0.4}, "spread_in_decades": 1.6}]}, {"of": "From the adsorbed complex over the saddle. The molecule can desorb instead, so this doesn't rank gases by how readily they react.", "rates": [{"celsius": 25, "log10_per_second": {"r²SCAN+rVV10": -3.6, "CCSD(T) on a cluster": -7.0, "HSE06-D3(BJ)": -4.9, "rev-vdW-DF2": -2.9, "RPBE": -3.7, "ωB97M-V": -5.4}, "spread_in_decades": 4.1}, {"celsius": 250, "log10_per_second": {"r²SCAN+rVV10": 3.1, "CCSD(T) on a cluster": 1.1, "HSE06-D3(BJ)": 2.3, "rev-vdW-DF2": 3.5, "RPBE": 3.0, "ωB97M-V": 2.1}, "spread_in_decades": 2.4}, {"celsius": 600, "log10_per_second": {"r²SCAN+rVV10": 6.6, "CCSD(T) on a cluster": 5.4, "HSE06-D3(BJ)": 6.1, "rev-vdW-DF2": 6.8, "RPBE": 6.5, "ωB97M-V": 6.0}, "spread_in_decades": 1.4}]}, {"of": "Backwards from the path's end over the saddle.", "rates": [{"celsius": 25, "log10_per_second": {"r²SCAN+rVV10": 2.8, "CCSD(T) on a cluster": 1.1, "HSE06-D3(BJ)": 2.9, "rev-vdW-DF2": 4.0, "RPBE": 4.7, "ωB97M-V": 1.9}, "spread_in_decades": 2.9}, {"celsius": 250, "log10_per_second": {"r²SCAN+rVV10": 7.2, "CCSD(T) on a cluster": 6.2, "HSE06-D3(BJ)": 7.3, "rev-vdW-DF2": 7.9, "RPBE": 8.3, "ωB97M-V": 6.7}, "spread_in_decades": 1.7}, {"celsius": 600, "log10_per_second": {"r²SCAN+rVV10": 9.6, "CCSD(T) on a cluster": 9.0, "HSE06-D3(BJ)": 9.6, "rev-vdW-DF2": 10.0, "RPBE": 10.3, "ωB97M-V": 9.3}, "spread_in_decades": 1.0}]}]}, "states": {"about": "All of these are r²SCAN+rVV10's, unless a key names another method. An atom's number is its place in the cell, and a bonded neighbour is any atom within about 1.3 times the sum of the covalent radii, which at a saddle can be a mere contact. Energies count from the surface before the step, with any arriving gas far away. An imaginary wavenumber is from DFT's curvature along a direction that the optimiser's model gave, so its size is a lower limit. Stiff vibrations are the harmonic ones above 1300 cm⁻¹, of the atoms around the reacting bonds alone. A slab's gap and edges are those of the whole thin slab at its k-points, surface states and underside included, so they aren't the material's own. Where a molecule has no bound empty level, its LUMO is a state of its box. The dipole is the whole cell's, and is positive where its positive end is on top.", "in_order": [{"state": "the surface before the step", "is": "a minimum", "lengths_Å": {"Si81–N85": 1.7}, "stiff_vibrations_per_cm": [3516, 3545], "bonded_neighbours_Å": {"Si81": "F113 1.59, O57 1.62, N78 1.70, N85 1.70", "N85": "H111 1.01, Si81 1.70, Si61 1.70"}, "bader_charges_e": {"Si81": 3.31, "N85": -2.0}, "gap_eV": {"r²SCAN+rVV10": 5.86, "HSE06-D3(BJ)": 6.77}, "band_edges_from_the_vacuum_eV": {"r²SCAN+rVV10": {"highest_filled": -7.32, "lowest_empty": -1.46}, "HSE06-D3(BJ)": {"highest_filled": -8.08, "lowest_empty": -1.31}}, "dipole_e_Å": 0.06, "angles_deg": {"Si81–N85–Si61": 132}}, {"state": "the arriving gas", "is": "a molecule of HF", "lengths_Å": {"F114–H115": 0.92}, "stiff_vibrations_per_cm": [4095], "bonded_neighbours_Å": {"F114": "H115 0.92", "H115": "F114 0.92"}, "bader_charges_e": {"F114": -0.72, "H115": 0.72}, "homo_lumo_gap_eV": {"r²SCAN+rVV10": 9.73, "HSE06-D3(BJ)": 10.74}}, {"state": "the adsorbed complex", "is": "a minimum off the path, the lowest that was found with the gas whole, which may lie at another site", "energy_eV": -0.68, "lengths_Å": {"F114–H115": 0.95, "H115–O97": 1.66, "F114–H102": 1.85}, "stiff_vibrations_per_cm": [3438, 3520, 3546], "bonded_neighbours_Å": {"O97": "H101 0.97, Si73 1.64", "H102": "O98 0.97", "F114": "H115 0.95", "H115": "F114 0.95"}, "bader_charges_e": {"O97": -1.44, "H102": 0.65, "F114": -0.77, "H115": 0.74, "sum over the atoms from the gas": -0.03}, "gap_eV": {"r²SCAN+rVV10": 5.84, "HSE06-D3(BJ)": 6.78}, "dipole_e_Å": -0.11}, {"state": "the path's start", "is": "a minimum", "energy_eV": -0.41, "lengths_Å": {"Si81–F114": 3.2, "N85–H115": 1.75, "F114–H115": 0.96, "Si81–N85": 1.72}}, {"state": "the saddle", "is": "a saddle", "energy_eV": 0.31, "lengths_Å": {"Si81–F114": 2.15, "N85–H115": 1.2, "F114–H115": 1.24, "Si81–N85": 1.81}, "angles_deg": {"H115–F114–Si81": 68, "N85–Si81–F114": 70, "F114–H115–N85": 139, "Si81–N85–H115": 83}, "imaginary_wavenumber_per_cm": 616, "stiff_vibrations_per_cm": [1454, 1800, 3451, 3534], "bonded_neighbours_Å": {"Si81": "F113 1.60, F114 2.15, O57 1.65, N78 1.69, N85 1.81", "N85": "H111 1.02, H115 1.20, Si61 1.76, Si81 1.81", "F114": "H115 1.24, Si81 2.15", "H115": "N85 1.20, F114 1.24"}, "bader_charges_e": {"Si81": 3.3, "N85": -1.87, "F114": -0.79, "H115": 0.6, "sum over the atoms from the gas": -0.19}, "gap_eV": {"r²SCAN+rVV10": 6.09, "HSE06-D3(BJ)": 7.02}, "dipole_e_Å": -0.17}, {"state": "the path's end", "is": "a minimum", "energy_eV": -0.42, "lengths_Å": {"Si81–F114": 1.67, "N85–H115": 1.02, "F114–H115": 2.1, "Si81–N85": 1.92}, "stiff_vibrations_per_cm": [1590, 3315, 3449, 3542], "bonded_neighbours_Å": {"Si81": "F113 1.64, F114 1.67, N78 1.71, N85 1.92, O57 1.71", "N85": "H115 1.02, H111 1.03, Si61 1.80, Si81 1.92", "F114": "Si81 1.67", "H115": "N85 1.02"}, "bader_charges_e": {"Si81": 3.32, "N85": -1.66, "F114": -0.87, "H115": 0.44, "sum over the atoms from the gas": -0.43}, "gap_eV": {"r²SCAN+rVV10": 5.76, "HSE06-D3(BJ)": 6.68}, "dipole_e_Å": -0.08}]}, "structures": {"about": "Positions in Å of the reacting groups and the atoms that hold them, with the vacuum along +z. The minima and saddles are r²SCAN+rVV10's. The slab is periodic in its plane, so two bonded atoms may be printed a cell apart.", "the path's start": "O57 5.25 11.05 11.64; Si61 7.49 14.04 11.86; N78 3.85 13.19 12.49; Si81 5.16 12.18 12.79; N85 6.58 13.13 13.01; H111 7.23 12.66 13.64; F113 5.01 11.36 14.16; F114 5.23 14.84 14.56; H115 5.85 14.29 14.08", "the saddle": "O57 5.27 11.13 11.65; Si61 7.52 14.01 11.82; N78 3.82 13.15 12.51; Si81 5.11 12.15 12.93; N85 6.72 12.96 13.00; H111 7.41 12.27 13.29; F113 4.99 11.06 14.10; F114 5.19 13.50 14.61; H115 6.25 13.49 13.97", "the path's end": "O57 5.37 11.25 11.69; Si61 7.55 13.99 11.79; N78 3.85 13.16 12.52; Si81 5.08 12.14 13.13; N85 6.87 12.81 12.98; H111 7.45 11.97 12.87; F113 4.78 10.75 13.95; F114 5.12 12.95 14.59; H115 7.09 13.19 13.90"}, "notes_on_the_results": {"doubts": ["Another proposed path, which might be lower, came to nothing in DFT. A fragment took another site first."]}, "run_times": ["relaxations with the learned potential PET-MAD and D3(BJ) (113 atoms): 68 s on 8 vCPUs (AMD EPYC).", "r²SCAN+rVV10 relaxation, with the learned potential PET-MAD choosing the steps, 11 runs (113 to 115 atoms): 52 to 251 s each on 16 vCPUs (AMD EPYC, AMD EPYC 9755, Intel Xeon, Intel Xeon Platinum 8175M).", "r²SCAN+rVV10 single point, with a search for lower electronic states, 14 runs (113 to 115 atoms): 48 to 204 s each on 16 vCPUs (AMD EPYC, AMD EPYC 9755, Intel Xeon).", "search for the lowest product with the learned potential PET-MAD and D3(BJ), 2 runs (115 atoms): 245 to 709 s each on 16 vCPUs (AMD EPYC, Intel Xeon).", "search for the step's paths with the learned potential PET-MAD and D3(BJ) (115 atoms): 1,483 s on 16 vCPUs (Intel Xeon).", "starts for a second search with the learned potential PET-MAD and D3(BJ) (115 atoms): 132 s on 8 vCPUs (Intel Xeon).", "searches for saddles and their ends with a learned potential, and not DFT (115 atoms): 26 s on one shared H100.", "single points on a second search's paths with the learned potential PET-MAD and D3(BJ) (115 atoms): 111 s on 4 vCPUs (Intel Xeon).", "r²SCAN+rVV10 relaxation of a molecule in the DFT code, with the learned potential PET-MAD choosing the steps (2 atoms): 11 s on 8 vCPUs (AMD EPYC).", "r²SCAN+rVV10 single point of a molecule in the DFT code, with a search for lower electronic states (2 atoms): 17 s on 8 vCPUs (AMD EPYC).", "r²SCAN+rVV10 search for saddles and their ends in the DFT code, with the learned potential PET-MAD choosing the steps (115 atoms): 1,987 s on 16 vCPUs (Intel Xeon).", "first guesses at the step's saddles with the learned potential PET-MAD and D3(BJ) (115 atoms): 278 s on 16 vCPUs (AMD EPYC).", "relaxations with a learned potential, and not DFT (115 atoms): 65 s on one shared H100.", "checks of the proposed structures with the learned potential PET-MAD and D3(BJ) (115 atoms): 24 s on 8 vCPUs (AMD EPYC).", "rev-vdW-DF2 single point, with a search for lower electronic states, 2 runs (113 to 115 atoms): 40 to 52 s each on 16 vCPUs (AMD EPYC, Intel Xeon).", "RPBE single point, with a search for lower electronic states, 2 runs (113 to 115 atoms): 19 to 33 s each on 16 vCPUs (AMD EPYC, Intel Xeon).", "HSE06-D3(BJ) single point, with a search for lower electronic states, 2 runs (113 to 115 atoms): 147 to 368 s each on 16 vCPUs (AMD EPYC, AMD EPYC 9755).", "ωB97M-V single point, with a search for lower electronic states, 2 runs (113 to 115 atoms): 455 to 1,004 s each on 16 vCPUs (AMD EPYC, Intel Xeon).", "rev-vdW-DF2 single point of a molecule in the DFT code, with a search for lower electronic states (2 atoms): 9 s on 8 vCPUs (AMD EPYC).", "RPBE single point of a molecule in the DFT code, with a search for lower electronic states (2 atoms): 6 s on 8 vCPUs (AMD EPYC).", "HSE06-D3(BJ) single point of a molecule in the DFT code, with a search for lower electronic states (2 atoms): 12 s on 8 vCPUs (AMD EPYC).", "ωB97M-V single point of a molecule in the DFT code, with a search for lower electronic states (2 atoms): 30 s on 8 vCPUs (AMD EPYC).", "rev-vdW-DF2 single points on 3 structures in the DFT code, with a search for lower electronic states (115 atoms): 175 s on 16 vCPUs (AMD EPYC 9755).", "RPBE single points on 3 structures in the DFT code, with a search for lower electronic states (115 atoms): 167 s on 16 vCPUs (AMD EPYC 9755).", "HSE06-D3(BJ) single points on 3 structures in the DFT code, with a search for lower electronic states (115 atoms): 39 s on one H100.", "ωB97M-V single points on 3 structures in the DFT code, with a search for lower electronic states (115 atoms): 71 s on one H100.", "r²SCAN+rVV10 force constants by finite differences in the DFT code, 4 runs (113 to 115 atoms): 388 to 1,168 s each on 16 vCPUs (AMD EPYC, AMD EPYC 9755, Intel Xeon).", "r²SCAN+rVV10 force constants by finite differences in the DFT code (2 atoms): 25 s on 8 vCPUs (AMD EPYC).", "single points of a molecule or a capped cluster in HSE06-D3(BJ), ωB97M-V, r²SCAN+rVV10, in a triple-zeta basis, in the DFT code, 6 runs (2 to 15 atoms): 3 to 25 s each on 8 vCPUs (AMD EPYC, AMD EPYC 9755, Intel Xeon).", "CCSD(T) of a molecule or a capped cluster in a triple-zeta basis, with MP2 in a quadruple-zeta one, in the DFT code, 5 runs (13 to 15 atoms): 30 to 64 s each on 16 vCPUs (AMD EPYC 9755, Intel Xeon, Intel Xeon 6975P-C).", "CCSD(T) of a molecule or a capped cluster in a triple-zeta basis, with MP2 in a quadruple-zeta one, in the DFT code (2 atoms): 4 s on 8 vCPUs (AMD EPYC)."]}